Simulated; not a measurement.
{"formula": "Sc2TiRh3", "space_group": "P4/mmm", "property": "Bader charges", "method": {"name": "r²SCAN, with Bader's analysis of the density", "program": "our DFT code", "known_error": "In our tests on over 100 crystals, our DFT code's and VASP's mean charges of an element differed by 0.01 e in the median, and by about 0.3 e at most, in perchlorates, where our DFT code's match a calculation with all the electrons."}, "notes": ["Sites are numbered by element in the order of the structure's list, and are given only where an element's atoms differ by 0.05 e or more.", "A Bader charge is not an oxidation state: in a salt it's usually smaller, and in an alloy it also counts how the atoms share the space.", "Our own script averages the atoms' charges, and gives any maximum of the density on a bond between two like atoms of a non-metal or metalloid to those atoms.", "Electrons between the atoms, as in an electride, count as an atom's unless the density has a maximum there."], "values": {"mean_charges_e": {"Sc": 1.56, "Ti": 1.5, "Rh": -1.54}, "charges_of_unlike_sites_e": {"Rh1": -1.63, "Rh2": -1.5}, "mean_basin_volumes_Å3": {"Sc": 10.2, "Ti": 9.5, "Rh": 22.1}}, "structure": {"cell": {"a": 3.122, "c": 9.85}, "sites": [["Sc", "2g", 0, 0, 0.3319], ["Ti", "1a", 0, 0, 0], ["Rh", "1d", 0.5, 0.5, 0.5], ["Rh", "2h", 0.5, 0.5, 0.1515]], "relaxed_in": "r²SCAN", "starting_structure": "a calculated one from the Alexandria database"}, "ground_state": {"method": "r²SCAN", "program": "our DFT code", "energy_above_hull_meV_per_atom": 18, "magnetic_order": "none"}, "run_times": {"this_property": ["Our DFT code, r²SCAN single point with Bader charges (6 atoms, 968 k-points): 15 s on 4 vCPUs (AMD EPYC)."]}}